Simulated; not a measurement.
{"formula": "CsPb2Br5", "space_group": "I4/mcm", "property": "relaxed structure and ground state", "method": {"name": "BLYP", "program": "dft", "in_general": "The crystal is relaxed with density functional theory in a plane-wave PAW code, using BLYP, a GGA functional, with spin. DFT starts from a learned potential's guess (PET-MAD or PET-OMat) where that lies near the starting structure, and from the starting structure too where the guess goes far. A few collinear magnetic orders are tried wherever a moment survives, and the relaxation keeps the starting symmetry unless such an order lowers it. All this is at 0 K, for perfectly ordered crystals, without zero-point energy, spin–orbit coupling, a Hubbard U or long-range dispersion forces.", "caveats": ["Spin–orbit coupling, which is left out, may narrow this gap. In our tests on 186 insulators with lead, pooled over methods from PBE and r²SCAN to hybrids and G₀W₀, it took 0.3 eV off the gap in the median, and up to 1.4."]}, "structure": {"cell": {"a": 8.919, "c": 16.772}, "sites": [["Cs", "4a", 0, 0, 0.25], ["Pb", "8h", 0.1807, 0.6807, 0], ["Br", "4c", 0, 0, 0], ["Br", "16l", 0.1561, 0.6561, 0.3778]], "relaxed_in": "BLYP", "starting_structure": "a calculated one from the Materials Project", "before_relaxation": {"space_group": "I4/mcm", "cell": {"a": 8.537, "c": 15.586}, "sites": [["Cs", "4a", 0, 0, 0.25], ["Pb", "8h", 0.1674, 0.6674, 0], ["Br", "4c", 0, 0, 0], ["Br", "16l", 0.1538, 0.6538, 0.3736]]}}, "values": {"volume_Å3_per_atom": 41.69, "density_g_per_cm3": 4.71, "formation_energy_eV_per_atom": -1.222, "band_gap_eV": 2.98, "least_direct_gap_eV": 2.98, "magnetic_order": "none"}, "notes_on_the_results": {"notes": ["Relaxed CsPb₂Br₅: space group I4/mcm, 16 atoms in the primitive cell, 41.69 Å³ per atom, 4.71 g/cm³", "Neighbours: Cs has 10 Br (8 at 3.99 and 2 at 4.19 Å). Pb has 4 Br (2 at 2.91 and 2 at 3.27 Å, the nearest two 90° apart) [PbBr₄, all to one side, with angles of 79, 90 and 149°; 4 more Br at 3.64 Å]. Br1 has 4 Pb at 3.27 Å and 2 Cs at 4.19 Å. Br2 has 1 Pb at 2.91 Å and 2 Cs at 3.99 Å.", "Formation energy: −1.222 eV per atom, from bcc Cs (space group Im-3m), fcc Pb (space group Fm-3m) and solid Br₂ (space group Cmce).", "Magnetism: no moments survive from a start with parallel spins.", "Band gap (BLYP): 2.98 eV, direct, at the zone-boundary point k = (0, 0, 1). Spin–orbit coupling, which is left out, may narrow this gap. In our tests on 186 insulators with lead, pooled over methods from PBE and r²SCAN to hybrids and G₀W₀, it took 0.3 eV off the gap in the median, and up to 1.4. Here k is in the reciprocal axes of the conventional cell."]}, "run_times": {"this_calculation": ["The learned potential PET-MAD, first guess at the structure, which DFT may not use (16 atoms): 8 s on 4 vCPUs (AMD EPYC).", "BLYP single point (16 atoms, 16 k-points, spin-polarised): 9 s on 4 vCPUs (AMD EPYC).", "BLYP relaxation, 2 runs (16 atoms, 16 k-points): 7 s (2 steps) and 17 s (8 steps) on 4 vCPUs (AMD EPYC).", "BLYP relaxation (16 atoms, 75 k-points, 2 steps): 5 s on 16 vCPUs (AMD EPYC).", "BLYP single point with band energies, 2 runs (16 atoms, 16 k-points, bands at 32 k-points): 16 to 21 s each on 4 vCPUs (AMD EPYC).", "Together these used 6.5 vCPU-minutes."]}}